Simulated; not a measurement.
{"formula": "CaCo4Sb12", "space_group": "Im-3", "property": "Bader charges", "method": {"name": "r²SCAN, with Bader's analysis of the density", "program": "our DFT code", "known_error": "In our tests on over 100 crystals, our DFT code's and VASP's mean charges of an element differed by 0.01 e in the median, and by about 0.3 e at most, in perchlorates, where our DFT code's match a calculation with all the electrons."}, "notes": ["A Bader charge is not an oxidation state: in a salt it's usually smaller, and in an alloy it also counts how the atoms share the space.", "Our own script averages the atoms' charges, and gives any maximum of the density on a bond between two like atoms of a non-metal or metalloid to those atoms.", "Electrons between the atoms, as in an electride, count as an atom's unless the density has a maximum there.", "The values leave out spin–orbit coupling.", "The remaining notes are on the crystal's structure and ground state.", "r²SCAN puts the magnetic metals Cr, Fe and Co too low in energy beside many of their compounds, so one that has been made can seem unstable, most of all where that element is among its competing phases."], "caution": "The crystal's structure or ground state is in some doubt; see the notes after the results.", "structure": {"cell": {"a": 9.15}, "sites": [["Ca", "2a", 0, 0, 0], ["Co", "8c", 0.25, 0.25, 0.25], ["Sb", "24g", 0, 0.1602, 0.3354]], "relaxed_in": "r²SCAN", "starting_structure": "a calculated one from the Alexandria database"}, "values": {"mean_charges_e": {"Ca": 1.4, "Co": -0.21, "Sb": -0.05}, "mean_basin_volumes_Å3": {"Ca": 14.8, "Co": 13.7, "Sb": 26.1}}, "ground_state": {"method": "r²SCAN", "program": "our DFT code", "energy_above_hull_meV_per_atom": 56, "magnetic_order": "ferromagnetic"}, "notes_on_the_results": {"notes": ["The remaining notes are on the crystal's structure and ground state.", "DFT often gives a metal weak moments that the real one lacks, so this one's may not be real."]}, "run_times": {"this_property": ["Our DFT code, r²SCAN single point with Bader charges (17 atoms, 256 k-points, spin-polarised): 40 s on 16 vCPUs (AMD EPYC)."]}}